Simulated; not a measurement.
{"formula": "CaMgIn3", "space_group": "I-4m2", "property": "electric field gradients and quadrupole couplings", "method": {"name": "r²SCAN", "program": "dft", "known_error": "In our tests on 74 crystals, 83 quadrupole couplings of various elements lay typically 10% from the measured ones, and within 25% four times in five, though small ones can be far off."}, "notes": ["The gradients are for atoms at rest. Vzz is the tensor's principal value of largest size. A coupling is the size of eQVzz/h, for the isotope's tabulated quadrupole moment Q (Stone, IAEA, INDC(NDS)-0833, 2021). A site's number counts its element's sites in the structure's order.", "Spin–orbit coupling is left out, which can move the gradients at and beside In. In our tests it moved some heavy elements' by next to nothing, and Bi's in Bi₂Se₃ by over half."], "caution": "Some of these results are doubtful; see the notes after them.", "values": {"sites": {"Ca": {"Vzz_1e21_V_per_m2": 1.02, "asymmetry": 0.0, "isotope": "43Ca", "quadrupole_coupling_size_MHz": 1.0, "highest_NQR_line_MHz": 0.215}, "Mg": {"Vzz_1e21_V_per_m2": -0.92, "asymmetry": 0.0, "isotope": "25Mg", "quadrupole_coupling_size_MHz": 4.45, "highest_NQR_line_MHz": 1.33}, "In1": {"Vzz_1e21_V_per_m2": -1.25, "asymmetry": 0.0, "Vzz_axis": "along c", "isotope": "115In", "quadrupole_coupling_size_MHz": 23.3, "highest_NQR_line_MHz": 3.89}, "In2": {"Vzz_1e21_V_per_m2": 3.91, "asymmetry": 0.23, "Vzz_axis": "at right angles to c", "isotope": "115In", "quadrupole_coupling_size_MHz": 73.0, "highest_NQR_line_MHz": 12.1}}}, "structure": {"cell": {"a": 4.586, "c": 12.696}, "sites": [["Ca", "2a", 0, 0, 0], ["Mg", "2c", 0, 0.5, 0.25], ["In", "2d", 0, 0.5, 0.75], ["In", "4e", 0, 0, 0.3913]], "relaxed_in": "r²SCAN", "starting_structure": "a calculated one from the Alexandria database"}, "ground_state": {"method": "r²SCAN", "program": "dft", "energy_above_hull_meV_per_atom": 43, "magnetic_order": "none"}, "notes_on_the_results": {"notes": ["By Löwdin's projections, In1's p orbital along the axis of Vzz holds 0.80 electrons, and the two across it 0.82 each on average; In2's p orbital along the axis of Vzz holds 0.80 electrons, and the two across it 0.95 each on average. These counts move charge from anions to cations, so they compare only between sites with like neighbours, and to about 0.03 electron. In our tests an imbalance of under 0.2 electron followed the gradient poorly.", "At Ca and Mg, a coarser mesh of k-points may change the gradient by up to a quarter, or by 0.04 × 10²¹ V/m² where it is small."]}, "run_times": {"this_property": ["r²SCAN single point with electric field gradients, 2 runs (5 atoms): 21 s (1,600 k-points) and 30 s (3,087 k-points) on 4 vCPUs (AMD EPYC).", "r²SCAN single point (5 atoms, 800 k-points): 17 s on 4 vCPUs (AMD EPYC).", "Together these used 4.5 vCPU-minutes."]}}